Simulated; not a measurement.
{"formula": "Pr3Zn11", "space_group": "Immm", "property": "relaxed structure and formation energy", "method": {"name": "r²SCAN", "program": "our DFT code", "known_error": "On compounds of trivalent lanthanides with 4f in the core in our tests, it missed measured volumes by 1.5% and five formation enthalpies by 0.1 eV per atom on average. Its competing phases and elements may have used one too. Put on one zero, their energies agreed within 0.13 meV per atom in nine of ten, but about one magnetic run in fifty ended in another state."}, "notes": ["A learned potential took the relaxation's first steps, and DFT finished it. No distortion of lower symmetry was looked for, except any that an order of spins or orbitals brings, so the crystal may be unstable against one.", "The hull is built from a list of measured and predicted phases of these elements, in the same method. Most of those were relaxed by a learned potential and then loosely by DFT, which in a few left the potential's cell as it was.", "The states at the Fermi level are averaged over about 0.1 eV.", "A label such as Pr1 counts that element's sites, in the structure's order.", "The formation energy is relative to double hcp Pr and hcp Zn.", "Our list of phases has no other structure of this formula, so none was compared.", "Pr is calculated as trivalent, with its 4f electrons held in the core, so their moment and levels are left out. Its PAW file is pslibrary's, regenerated with an added f projector that was set by agreement with VASP.", "Holding 4f in the core leaves false steps in formation energy from one lanthanide to the next. The energy above the hull mostly cancels these steps. A frozen 4f shell overstates the lanthanides' contraction. In our r²SCAN tests against measured cells, insulators' volumes were typically 2% too large with Pr or Nd and 1 to 2% too small with Dy to Tm, against 0.5% too large with Y, La or Lu."], "values": {"formation_energy_eV_per_atom": -0.356, "energy_above_hull_meV_per_atom": 18, "band_gap_eV": 0.0, "states_at_fermi_level_per_eV_per_atom": 0.45, "unenhanced_sommerfeld_coefficient_mJ_per_K2_per_mol_of_atoms": 1.06, "density_g_per_cm3": 7.24, "volume_Å3_per_atom": 18.71, "magnetic_order_without_4f_moments": "none", "dimensions_of_bonding": 3, "is_polar": false, "nearest_neighbours_Å": {"Zn–Zn": 2.5, "Pr–Zn": 3.07}, "neighbours": {"Pr1": "16 Zn (4 at 3.10, 8 at 3.29 and 4 at 3.58 Å) and 2 Pr at 3.95 Å", "Pr2": "16 Zn at 3.07 to 3.52 Å and 1 Pr at 3.95 Å", "Zn1": "8 Zn (4 at 2.68 and 4 at 2.75 Å) and 4 Pr at 3.52 Å", "Zn2": "9 Zn at 2.60 to 3.24 Å and 4 Pr (2 at 3.17 and 2 at 3.58 Å)", "Zn3": "6 Zn at 2.55 to 2.91 Å and 4 Pr (2 at 3.07, 1 at 3.10 and 1 at 3.25 Å)", "Zn4": "5 Zn at 2.50 to 2.82 Å and 5 Pr (2 at 3.16, 1 at 3.24 and 2 at 3.29 Å)"}, "lowest_mixture_of_other_formulas": [{"formula": "PrZn4", "space_group": "Cmcm", "share_of_atoms": 0.893, "formation_energy_eV_per_atom": -0.371, "structure_is_by_analogy": true}, {"formula": "PrZn2", "space_group": "Imma", "share_of_atoms": 0.107, "formation_energy_eV_per_atom": -0.396, "structure_is_from": "the Materials Project"}], "energy_above_that_mixture_meV_per_atom": 18}, "structure": {"cell": {"a": 4.445, "b": 8.838, "c": 13.338}, "sites": [["Pr", "2a", 0, 0, 0], ["Pr", "4i", 0, 0, 0.2958], ["Zn", "2d", 0.5, 0, 0.5], ["Zn", "4h", 0, 0.1831, 0.5], ["Zn", "8l", 0, 0.2813, 0.1387], ["Zn", "8l", 0, 0.3588, 0.3439]], "relaxed_in": "r²SCAN", "before_relaxation": {"source": "a calculated one from the Materials Project", "space_group": "Immm", "cell": {"a": 4.516, "b": 9.009, "c": 13.366}, "sites": [["Pr", "2a", 0, 0, 0], ["Pr", "4i", 0, 0, 0.3008], ["Zn", "2d", 0.5, 0, 0.5], ["Zn", "4h", 0, 0.1978, 0.5], ["Zn", "8l", 0, 0.281, 0.1372], ["Zn", "8l", 0, 0.3597, 0.3385]]}}, "notes_on_the_results": {"notes": ["No lower state came from starting with parallel spins."]}, "run_times": {"relaxation_and_ground_state": ["The learned potential PET-OMat, first guess at the structure, which DFT may not use (14 atoms): 9 s on 4 vCPUs (AMD EPYC).", "Our DFT code, r²SCAN single point, 2 runs (14 atoms): 17 s (135 k-points, light settings) and 28 s (45 k-points, spin-polarised) on 4 vCPUs (AMD EPYC).", "Our DFT code, r²SCAN single point, 3 runs (14 atoms): from 11 s (400 k-points) to 20 s (135 k-points, spin-polarised, light settings) on 16 vCPUs, summing to 42 s.", "Our DFT code, r²SCAN relaxation (14 atoms, 135 k-points, 5 steps): 14 s on 16 vCPUs (AMD EPYC).", "Our DFT code, r²SCAN single point with band energies (14 atoms, 189 k-points, bands at 161 k-points): 22 s on 16 vCPUs (AMD EPYC).", "Together these used 24 vCPU-minutes."]}}